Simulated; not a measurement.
{"formula": "Mn2FeAl3", "space_group": "P4/mmm", "property": "pair of antisites", "of": {"defect": "Fe and Mn on each other's sites", "charge": 0}, "method": {"name": "r²SCAN supercell, relaxed in a fixed cell", "program": "dft", "known_error": "It wasn't checked against measurement; in our tests larger cells changed it by up to 0.52 eV, and may change it by more where the two atoms aren't neighbours or leave their sites."}, "notes": ["Two nearby atoms of unlike elements, from among Al, Fe and Mn, were exchanged in a ferrimagnetic supercell of 72 atoms that repeats every 9.8 Å, and all atoms were relaxed in the fixed cell.", "An element's sites are numbered in the order in which the structure lists them.", "The remaining notes are on the crystal's structure and ground state.", "r²SCAN puts the magnetic metals Cr, Fe and Co too low in energy beside many of their compounds, so one that has been made can seem unstable, most of all where that element is among its competing phases.", "r²SCAN can give a metal moments that are too large, or that the real one lacks, and can choose the wrong order."], "structure": {"cell": {"a": 2.717, "c": 10.779}, "sites": [["Mn", "2g", 0, 0, 0.3319], ["Fe", "1a", 0, 0, 0], ["Al", "1d", 0.5, 0.5, 0.5], ["Al", "2h", 0.5, 0.5, 0.1657]], "relaxed_in": "r²SCAN", "starting_structure": "a calculated one from the Alexandria database"}, "values": {"energy_to_exchange_two_nearby_atoms_eV": 0.31}, "ground_state": {"method": "r²SCAN", "program": "dft", "energy_above_hull_meV_per_atom": 17, "magnetic_order": "ferrimagnetic"}, "notes_on_the_results": {"notes": ["The cheapest pair is Fe–Mn (3.58 Å), whose exchange takes 0.31 eV.", "The mean distance to the atoms that were nearest to each site goes from 2.65 to 2.66 Å with Mn on Fe's site (4 Fe and 8 Al) and from 2.66 to 2.66 Å with Fe on Mn's site (4 Mn and 8 Al).", "The exchanged atoms' moments: Mn −3.1 μB, against +2.8 on its own site; Fe −2.2 μB, against −2.6 on its own site. Each is counted in a sphere whose size follows the atom's shortest bond, so part of a change can come from that. It changes the crystal's net moment by −4.06 μB.", "A learned potential (PET-OMat) gave DFT its first guesses, and found no other low minimum by pushing the atoms around this pair, leaving aside any in which it goes back. Also relaxed: Al2–Fe (2.62 Å), 0.75 eV higher. That comparison is only on the relaxation's coarser k-points. Further pairs were relaxed only with that potential, which puts Al2–Mn (2.63 Å), Al1–Mn (2.64 Å) and Al1–Fe (5.72 Å) higher, though it can misrank them."]}, "run_times": {"this_property": ["The learned potential PET-OMat, relaxations of a supercell with an antisite pair (72 atoms, 5 defect positions): 30 s on 16 vCPUs (AMD EPYC).", "r²SCAN relaxation in a fixed cell, 3 runs (72 atoms, 18 k-points, spin-polarised, 4 steps): 79 s to 3.1 min each on 16 vCPUs, summing to 6.5 min.", "r²SCAN relaxation in a fixed cell (72 atoms, 18 k-points, spin-polarised, 4 steps): 7 s on one H100 GPU.", "r²SCAN single point, 5 runs (spin-polarised): from 7 s (6 atoms, 216 k-points) to 3.8 min (72 atoms, 18 k-points) on 4 vCPUs, summing to 14 min.", "r²SCAN single point (72 atoms, 180 k-points, spin-polarised): 11 min on 16 vCPUs (Intel Xeon).", "Together these used 5.7 vCPU-hours and 7 s of an H100.", "Its runs, timed or not, include those on the perfect crystal."]}}